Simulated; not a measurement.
{"formula": "Mg3Nb2O8", "space_group": "Cmce", "property": "vacancy", "of": {"defect": "Nb vacancy", "charge": 0}, "method": {"name": "r²SCAN supercell, relaxed in a fixed cell", "program": "dft", "known_error": "In 25 pure metals the vacancy's energy was 0.3 eV from the measured one on average and up to 1.1 eV off, and five vacancies other than O's in compounds with a gap were 0.2 to 1.1 eV too low; no alloy or metallic compound was checked, and of magnetic compounds only two oxides, whose O vacancies were 0.3 and 0.9 eV too high."}, "notes": ["It is in a supercell of 78 atoms that repeats every 10.5 Å.", "In the compound the chemical potential of Nb is at most its element's, and wherever it is lower, the vacancy costs less by as much.", "Only the neutral defect was calculated, though in a crystal with a gap a charged one may cost less.", "The remaining notes are on the crystal's structure and ground state.", "In a wide-gap oxide of Ti, V, Nb, Ta, Mo or W, the gap in r²SCAN is typically 0 to 15% below the measured edge of absorption, by our tests."], "structure": {"cell": {"a": 6.124, "b": 11.861, "c": 8.574}, "sites": [["Mg", "4a", 0, 0, 0], ["Mg", "8e", 0.25, 0.1305, 0.25], ["Nb", "8f", 0, 0.1246, 0.6176], ["O", "8f", 0, 0.0012, 0.2423], ["O", "8f", 0, 0.2434, 0.2322], ["O", "16g", 0.2418, 0.1162, 0.4917]], "relaxed_in": "r²SCAN", "starting_structure": "a guess, made by putting other elements into another crystal's structure, and relaxing or resizing it with learned potentials"}, "values": {"formation_energy_with_its_atom_put_in_its_element_eV": 13.99, "the_same_with_no_atom_moved_eV": 17.89, "element_as": "bcc Nb (space group Im-3m)", "change_of_net_moment_muB": 1.0}, "ground_state": {"method": "r²SCAN", "program": "dft", "energy_above_hull_meV_per_atom": 46, "magnetic_order": "none"}, "notes_on_the_results": {"notes": ["Relaxing moves the nearest atoms: 4 O by between 0.99 Å inwards and 0.28 Å outwards. That counts only the distance from the site, and the whole move is up to 1.87 Å. The distances that shorten by 0.4 Å or more, to under 3.6 Å, are 2 O–O from 3.00 to 1.35 Å, 1 Mg–O from 3.73 to 3.00 Å, 1 Mg–O from 4.80 to 3.04 Å, 2 Mg–O from 3.70 to 3.24 Å, 1 O–O from 3.04 to 2.27 Å, 1 O–O from 4.41 to 2.88 Å and 1 more, which may include new bonds.", "The crystal's gap in r²SCAN is 4.99 eV, and the vacancy leaves 1.0 electrons in it, about 0.7 eV above the valence band, and 4.0 electrons in it, about 1.4 eV above the valence band, and 2.0 electrons in it, about 1.9 eV above the valence band, and 1.0 empty states in it, about 2.6 eV above the valence band.", "A learned potential (PET-OMat) gave DFT its first guess. It also pushed the atoms around this vacancy to look for other minima, and the lowest that it reached in that way led DFT to a higher form. Nine further starting structures for DFT had a new bond or two between the vacancy's anions, or one anion moved into the empty site. One of the first kind gave the lowest form. Also relaxed: the same site from a pushed guess, 0.04 eV higher (its largest move is O's 1.88 Å, its shortest new contact is O–O at 1.30 Å and its highest filled level lies about 1.9 eV above the valence band); the same site from a starting structure with bonded anions, 0.23 eV higher (its largest move is O's 2.06 Å, its shortest new contact is O–O at 1.27 Å and its highest filled level lies about 0.8 eV above the valence band); the same site from a starting structure with an anion in the empty site, 0.35 eV higher (its largest move is O's 2.06 Å, its shortest new contact is O–O at 1.36 Å and its highest filled level lies about 1.7 eV above the valence band); the same site from a starting structure with bonded anions, 0.71 eV higher; the same site from a starting structure with bonded anions, 0.96 eV higher; the same site from a starting structure with bonded anions, 1.07 eV higher; the same site from a starting structure with an anion in the empty site, 1.15 eV higher; the same site from the undistorted crystal, 3.04 eV higher."]}, "run_times": {"this_property": ["The learned potential PET-OMat, relaxations of a supercell with a vacancy (77 atoms, 1 defect position): 98 s on 16 vCPUs (AMD EPYC).", "r²SCAN relaxation in a fixed cell, 23 runs (6 k-points): from 26 s (77 atoms, spin-polarised, 8 steps) to 2.0 min (77 atoms, spin-polarised, 12 steps) on 16 vCPUs, summing to 21 min.", "r²SCAN single point, 27 runs: from 10 s (77 atoms, 6 k-points, spin-polarised) to 1.9 min (77 atoms, 24 k-points, spin-polarised) on 16 vCPUs, summing to 16 min.", "r²SCAN single point (26 atoms, 18 k-points): 9 s on 4 vCPUs (Intel Xeon).", "Together these used 10 vCPU-hours.", "Its runs, timed or not, include those on the perfect crystal, but not any shared ones behind its element's energy."]}}